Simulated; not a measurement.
{"formula": "MnF2", "space_group": "P4_2/mnm", "property": "an insulator's band gap by Slater's half-occupation idea, a semilocal stand-in for GW", "method": {"name": "the DFT-1/2 method, starting from the crystal as relaxed in r²SCAN+U (U = 1.7 eV on Mn)", "program": "VASP 6.6.1; Quantum ESPRESSO 7.5 for the free atoms' tabulated potentials", "run_in": "PBEsol-1/2", "in_general": "Ferreira, Marques and Teles's method (2008) adds to PBEsol the change in an atom's potential on losing half an electron, cut off to give the widest gap. It is self-consistent, without spin–orbit coupling. Against Tran and Blaha's measured gaps (2017), ours average 0.3 eV too wide for 32 semiconductors (at worst 1.0), and too narrow for five wide-gap oxides (0.5), seven wide-gap halides (1.0), and copper(I) oxide and halides (0.9). Quantum ESPRESSO's atomic code gives that change in the potential, and VASP the levels. Our own scripts trim the change, add it to the PAW data, choose the shells and radii, and find the band edges.", "caveats": ["The method is poor for magnets. In our tests the gaps of Fe₂O₃, MnO and NiO lay 0.6, 1.6 and 3.3 eV under the measured ones, Cr₂O₃'s wasn't widened, and CoO's and EuO's stayed closed. Both spins have the same correction here, but Doumont, Tran and Blaha (2019) did little better on the first five with one that depends on the spin. It can also err the other way: ferromagnetic GdN got a least direct gap of 1.9 eV, for a measured optical gap of 0.9 (Trodahl et al., 2007).", "Its base functional and its rule for d shells were kept here partly because the alternatives overshot measured gaps further, and this crystal may have been among those compared."]}, "notes": ["The method is poor for magnets. In our tests the gaps of Fe₂O₃, MnO and NiO lay 0.6, 1.6 and 3.3 eV under the measured ones, Cr₂O₃'s wasn't widened, and CoO's and EuO's stayed closed. Both spins have the same correction here, but Doumont, Tran and Blaha (2019) did little better on the first five with one that depends on the spin. It can also err the other way: ferromagnetic GdN got a least direct gap of 1.9 eV, for a measured optical gap of 0.9 (Trodahl et al., 2007)."], "caution": "Some of these results are doubtful; see the notes after them.", "structure": {"cell": {"a": 4.887, "c": 3.319}, "sites": [["Mn", "2a", 0, 0, 0], ["F", "4f", 0.3051, 0.3051, 0]], "relaxed_in": "r²SCAN+U (U = 1.7 eV on Mn)", "starting_structure": "a measured one from the Crystallography Open Database"}, "values": {"band_gap_in_PBEsol-1/2_in_eV": 3.54, "excess_of_the_least_direct_gap_over_the_band_gap_in_PBEsol-1/2_in_eV": 0.02}, "notes_on_the_results": {"notes": ["Band gap in PBEsol-1/2, by VASP, on the structure and in the magnetic order that r²SCAN+U gave: 3.54 eV, indirect, from X to Γ. The least direct gap is 3.56 eV, at X.", "In plain PBEsol, the valence top's projection on the atoms' orbitals is 79% Mn d and 20% F p. F 2p came to hold a quarter of it once another shell had been corrected. Half an electron was taken from each of Mn 3d and F 2p.", "The radii were scanned on a coarser k-mesh, where plain PBEsol gives a gap of 2.02 eV. With Mn 3d's potential cut off at 0.69, 0.81 and 0.94 Å, the gap is 3.50, 3.54 and 3.51 eV, against 2.55 without it, so 0.82 Å was taken, at the peak of a curve through those. With F 2p's potential cut off at 1.33, 1.55 and 1.82 Å, the gap is 3.49, 3.54 and 3.51 eV, against 2.62 without it, so 1.58 Å was taken, at the peak of a curve through those.", "With the correction, the projection is 86% Mn d and 14% F p at the valence top, and 97% Mn d at the conduction bottom. Both edges have much Mn d in them. The correction lowers all of a shell's orbitals alike, so the method is unreliable for such a gap.", "Band gap in r²SCAN+U itself, by our DFT code in the ground state: 3.65 eV, indirect, from X to Γ.", "Moments within atomic spheres in PBEsol-1/2: Mn 4.30 μB (r²SCAN+U has 4.26)."], "on_the_method": {"caveats": ["With the correction, the projection is 86% Mn d and 14% F p at the valence top, and 97% Mn d at the conduction bottom. Both edges have much Mn d in them. The correction lowers all of a shell's orbitals alike, so the method is unreliable for such a gap."]}}, "run_times": {"this_calculation": ["VASP, PBEsol-1/2 ground state and band-edge search, with the coarser runs that choose the correction (6 atoms, 175 k-points, spin-polarised): 6.5 min on 16 vCPUs (AMD EPYC)."]}}